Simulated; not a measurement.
{"formula": "Li2AcInS4", "space_group": "I-42m", "property": "effective masses", "method": {"name": "r²SCAN without spin–orbit coupling or phonons, as the bare bands' conductivity masses, averaged over each edge's carriers at 300 K", "program": "The DFT code and BoltzTraP2 26.3.1", "known_error": "In our tests against HSE06 with spin–orbit coupling, r²SCAN's mean masses were 8% off for the electrons of 12 semiconductors and 13% off for the holes of nine, which were mostly too light."}, "notes": ["A carrier's mass is the harmonic mean over directions.", "The distance to the next band is the least at one k-point, among the states within 0.1 eV of the edge.", "Spin–orbit coupling on its heavy atoms can change the masses markedly.", "Coordinates of k are in the reciprocal axes of the conventional cell.", "The remaining notes are on the crystal's structure and ground state.", "The gap in r²SCAN is typically 20 to 30% too narrow, by our tests."], "values": {"electron_mass_mₑ": 0.6, "electron_masses_by_direction_mₑ": {"in the ab plane": 0.47, "along c": 1.4}, "electron_density_of_states_mass_mₑ": 1.7, "effective_density_of_conduction_states_at_300_K_per_cm3": 5.6e+19, "conduction_bottom_at": "near k = (0.33, 0, 0)", "distance_to_the_next_conduction_band_eV": 0.55, "hole_mass_mₑ": 0.9, "hole_masses_by_direction_mₑ": {"in the ab plane": 0.69, "along c": 2.3}, "hole_density_of_states_mass_mₑ": 0.98, "effective_density_of_valence_states_at_300_K_per_cm3": 2.4e+19, "valence_top_at": "zone-boundary point k = (0, 0, 1)", "distance_to_the_next_valence_band_eV": 0.55}, "structure": {"cell": {"a": 6.748, "c": 7.817}, "sites": [["Li", "4d", 0, 0.5, 0.25], ["In", "2a", 0, 0, 0], ["Ac", "2b", 0, 0, 0.5], ["S", "8i", 0.2117, 0.2117, 0.1793]], "relaxed_in": "r²SCAN", "starting_structure": "a calculated one from the Alexandria database"}, "ground_state": {"method": "r²SCAN", "program": "dft", "energy_above_hull_meV_per_atom": 23, "magnetic_order": "none"}, "run_times": {"this_property": ["r²SCAN single point with band energies, 3 runs (8 atoms, 75 k-points): from 12 s (bands at 1 k-point) to 17 s (bands at 40 k-points) on 4 vCPUs (Intel Xeon), summing to 44 s.", "r²SCAN single point with band energies, 4 runs (8 atoms, 75 k-points): from 6 s (bands at 192 k-points) to 24 s (bands at 320 k-points) on 16 vCPUs, summing to 45 s.", "BoltzTraP2, band interpolation and Boltzmann transport (8 atoms, 5 bands, 471 irreducible k-points): 15 s on 4 vCPUs (AMD EPYC).", "Together these used 16 vCPU-minutes."]}}